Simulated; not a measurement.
{"formula": "Sb2S3", "space_group": "Pnma", "property": "a dopant's or impurity's charge states, levels and formation energy", "of": {"defect": "Y on Sb's site", "site": ["Sb", "4c", 0.3524, 0.25, 0.9652]}, "series": ["Guests on Sb's site in Sb2S3 (Pnma)", "Y on Sb's site in different crystals"], "results": {"r²SCAN+rVV10": {"method": {"name": "r²SCAN+rVV10 supercell at one k-point, searched from several starting structures in PBEsol, corrected for its size, and set against HSE06's band edges, with the energies of the states that are stable or nearly so from a larger supercell of 120 atoms at four k-points", "program": "VASP 6.6.1 for the supercells and the alignment of the band edges, and our DFT code for the host's permittivities, gap in HSE06 and competing phases, with our own scripts for the search, the relaxations and the size correction", "known_error": "As it's run here, against 16 measured levels of s and p elements on a site (12 in Si or Ge), this method was 0.09 eV off on average, or 7% of the gap (34% at worst), where guessing mid-gap is 31% off. That passed our mark. It gave no value for 2 more. The tests of the method as it's run here weren't blind: the calculation, and our rules for which values count, were refined after results on those cases had been seen, though nothing was fitted to them. Formation energies were checked only for 8 interstitial 3d metals in Si, and were 0.43 eV (16%) from measured ones on average, and mostly too low.", "formation_energies": "They are VASP's, all lowered by 0.02 eV, which is our DFT code's difference from it on single points at a charge of 0, each with its own elements. That is because VASP's PAW files here are lighter."}, "values": {"host_band_gap_in_HSE06_eV": 1.83, "stable_charges": [2, 0, -2], "further_charges_may_be_stable": true, "transition_levels": [{"charges": "+2/0", "above_valence_band_eV": 0.37, "below_conduction_band_eV": 1.46}, {"charges": "0/-2", "above_valence_band_eV": 1.44, "below_conduction_band_eV": 0.39}], "formation_energy_with_fermi_level_at_valence_band_top_eV": {"+2": -0.42, "0": 0.32, "-1": 2.02, "-2": 3.2}, "formation_energy_with_fermi_level_in_mid_gap_eV": 0.32, "growth_for_these_energies": {"favours_the_defect": "most", "chemical_potentials_from_elements_at_0_K_eV": {"Y": -5.95, "Sb": -0.67}, "in_equilibrium_with": ["solid Y₂S₃ from the Materials Project"]}, "capture_of_a_carrier": {"check_of_the_relaxation_energy": {"method": "r²SCAN+rVV10 in VASP, on its own structures, corrected for each cell's size", "in_the_first_supercell_at_one_k_point_eV": 0.46, "in_120_atoms_with_four_k_points_eV": 0.62}, "doubt": "In r²SCAN+rVV10 a larger supercell with four k-points makes the relaxation energy 35% higher. Neither cell's value is known to be right. This capture's own is the first cell's, so it and the distance, Huang–Rhys factor, barrier and emission that go with it can't be trusted. The zero-phonon line doesn't depend on it.", "charge_before": -2, "captures": "hole", "zero_phonon_line_eV": 1.17, "relaxation_energy_eV": 0.46, "mean_phonon_energy_meV": 15, "huang_rhys_factor": null, "classical_barrier_to_nonradiative_capture_eV": null, "emission_peak_if_radiative_eV": null, "emission_width_at_300_K_eV": null}}, "bader_charges": {"method": "Bader's partition of r²SCAN+rVV10's density in our DFT code, on VASP's structures and spins, in units of e. They are usually much smaller than formal charges.", "by_the_cell's_charge": {"+2": {"guest": 2.02, "atom_that_it_replaces": 1.29, "nearest_neighbours": [{"element": "S", "count": 8, "mean_charge": -0.83, "in_the_perfect_crystal": -0.85}]}, "0": {"guest": 2.03, "atom_that_it_replaces": 1.29, "nearest_neighbours": [{"element": "S", "count": 7, "mean_charge": -0.97, "in_the_perfect_crystal": -0.86}]}, "−2": {"guest": 2.0, "atom_that_it_replaces": 1.29, "nearest_neighbours": [{"element": "S", "count": 7, "mean_charge": -0.99, "in_the_perfect_crystal": -0.86}]}}}, "second_code": {"method": "Our DFT code repeated the stable states in r²SCAN+rVV10 as single points on VASP's structures and spins, with its own PAW files and its own energies of the elements. It then searched each for a lower electronic state, with the spin free and the atoms held. The structures, the band edges, any change in a larger supercell and any hydrogen-like estimate are taken from the first calculation, so those aren't checked.", "levels_above_valence_band": {"(+2/0)": {"VASP_eV": 0.37, "dft_eV": 0.37, "difference_as_percent_of_the_gap": -0.1}, "(0/−2)": {"VASP_eV": 1.44, "dft_eV": 1.45, "difference_as_percent_of_the_gap": 0.5}}, "formation_energy_from_the_elements_in_mid_gap": {"VASP_eV": -4.94, "dft_eV": -4.96, "difference_as_percent": -0.3}, "search_by_charge": {"+2": "It found no state more than 0.05 eV lower.", "0": "It found no state more than 0.05 eV lower.", "−2": "It found no state more than 0.05 eV lower."}}}, "HSE06": {"method": {"name": "HSE06 supercell at one k-point, with the atoms relaxed from where r²SCAN+rVV10 left them after a search in PBEsol, and corrected for its size, with r²SCAN+rVV10's changes of energy in a larger supercell of 120 atoms at four k-points", "program": "Our DFT code, after the semilocal runs in VASP 6.6.1, with our own scripts for the search, the relaxations and the size correction", "known_error": "As it's run here, against 18 measured levels of s and p elements on a site (13 in Si or Ge), this method was 0.08 eV off on average, or 9% of the gap (36% at worst), and mostly too high, where guessing mid-gap is 32% off. That passed our mark. The tests of the method as it's run here weren't blind: the calculation, and our rules for which values count, were refined after results on those cases had been seen, though nothing was fitted to them."}, "values": {"host_band_gap_eV": 1.84, "stable_charges": [2, 0, -2], "further_charges_may_be_stable": true, "transition_levels": [{"charges": "+2/0", "above_valence_band_eV": 0.44, "below_conduction_band_eV": 1.4}, {"charges": "0/-2", "above_valence_band_eV": 1.47, "below_conduction_band_eV": 0.37}]}}, "DD-RSH-CAM": {"method": {"name": "DD-RSH-CAM supercell at one k-point, with the atoms relaxed from where r²SCAN+rVV10 left them after a search in PBEsol, and corrected for its size, with r²SCAN+rVV10's changes of energy in a larger supercell of 120 atoms at four k-points", "program": "Our DFT code, after the semilocal runs in VASP 6.6.1, with our own scripts for the search, the relaxations and the size correction", "known_error": "As it's run here, against 16 measured levels of s and p elements on a site (13 in Si or Ge), this method was 0.10 eV off on average, or 10% of the gap (42% at worst), and mostly too high, where guessing mid-gap is 31% off. That passed our mark. It gave no value for 2 more. The tests of the method as it's run here weren't blind: the calculation, and our rules for which values count, were refined after results on those cases had been seen, though nothing was fitted to them."}, "values": {"host_band_gap_eV": 1.81, "stable_charges": [2, 0, -2], "further_charges_may_be_stable": true, "transition_levels": [{"charges": "+2/0", "above_valence_band_eV": 0.44, "below_conduction_band_eV": 1.37}, {"charges": "0/-2", "above_valence_band_eV": 1.45, "below_conduction_band_eV": 0.36}]}}}, "agreement": "The functionals r²SCAN+rVV10, HSE06 and DD-RSH-CAM agree that this defect can turn positive (a donor level) or negative (an acceptor level), and that it is stable at a charge of +2, 0 and −2. A level counts here however deep it is, and needn't dope the crystal. Further charges may be stable in each. Of the levels that can be compared, (+2/0) differs most: r²SCAN+rVV10, HSE06 and DD-RSH-CAM put it 20%, 24% and 24% of the way up their gaps, and differ by 4% of the gap. These results aren't independent: the hybrids start from r²SCAN+rVV10's structures and spins, or from each other's, and try no other charge, and r²SCAN+rVV10 takes HSE06's band edges.", "formation_energy_from_the_elements_in_mid_gap": {"about": "The guest comes from its element at 0 K, and any atom that it replaces returns to its own, so no compound limits their chemical potentials. The Fermi level is in the middle of HSE06's gap, and each method has its own lowest charge there. The elements have r²SCAN's structures and magnetic orders in each method, but for weak moments and moves worth under 0.05 eV, and any change that r²SCAN found in a larger supercell is added in each. Unless it's noted otherwise, the r²SCAN and rev-vdW-DF2 values are VASP's, shifted by our DFT code's difference from it on single points in r²SCAN. The HSE06 value comes from the same code and supercells as its levels, with no dispersion forces. The rev-vdW-DF2 value comes from single points in VASP on r²SCAN's structures and spins, at each charge within 0.5 eV of the lowest in r²SCAN. HSE06's and rev-vdW-DF2's formation energies haven't been checked against measurements. HSE06's value rests on elemental Y, and a hybrid is poorly suited to a metal with partly filled d bands.", "r²SCAN+rVV10": {"program": "VASP, shifted towards our DFT code", "charge": 0, "energy_eV": -4.96}, "HSE06": {"program": "our DFT code", "charge": 0, "energy_eV": -4.97, "by_charge_with_fermi_level_at_valence_band_top_eV": {"+2": -5.85, "0": -4.97, "−2": -2.03}}, "rev-vdW-DF2": {"program": "VASP, shifted towards our DFT code", "charge": 0, "energy_eV": -4.44}, "agreement": {"on_the_sign": "they agree", "spread_eV": 0.53, "spread_as_percent_of_the_mean_size": 11}}, "explaining_quantities": {"about": "These are for the first supercell, and the charges that came out stable, except those whose energy is only an estimate. Each functional relaxes from the last one's structure, and stops once it's predicted to gain under 8 meV more (16 in r²SCAN, after its first step), so distances may be a few hundredths of an Å off its own minimum, or still the last one's. One k-point can split bonds that should be equal, by as much as 6% for a soft centre in a narrow gap, and so a splitting of that size doesn't show a real distortion. A guest's move off its site may be false too. Orbitals are Kohn–Sham ones at the supercell's one k-point, which misses the band edges, and count from that functional's own valence-band top with no correction for the cell's charge, so they aren't transition levels. The nearest atoms needn't all be bonded.", "host_band_edges_on_r²SCAN+rVV10's_structure_with_the_mean_potentials_aligned": {"r²SCAN+rVV10": {"valence_band_top_eV": 0.0, "conduction_band_bottom_eV": 1.45}, "HSE06": {"valence_band_top_eV": -0.23, "conduction_band_bottom_eV": 1.6}}, "host_static_permittivity_in_r²SCAN_principal_values": [11.1, 76.5, 126.2], "r²SCAN+rVV10": {"moments_and_shares": "within VASP's atomic spheres", "nearest_atoms_of_the_replaced_atom_Å": {"S": [2.47, 2.68, 2.68, 2.84, 2.84]}, "by_charge": {"+2": {"nearest_atoms_Å": {"S": [2.7, 2.73, 2.79, 2.82, 2.84, 2.88, 2.95, 3.23]}, "guest_off_its_site_Å": 0.89, "largest_move_of_a_host_atom_Å": 0.8, "the_cell's_moment_μB": 0, "highest_filled_orbital": {"eV": -0.14, "percent_on_the_guest": 0}, "lowest_empty_orbital": {"eV": 1.66, "percent_on_the_guest": 2}}, "0": {"nearest_atoms_Å": {"S": [2.77, 2.79, 2.8, 2.81, 2.81, 2.95, 2.97]}, "guest_off_its_site_Å": 0.45, "largest_move_of_a_host_atom_Å": 0.22, "the_cell's_moment_μB": 0, "highest_filled_orbital": {"eV": -0.1, "percent_on_the_guest": 1}, "lowest_empty_orbital": {"eV": 1.77, "percent_on_the_guest": 4}}, "-2": {"nearest_atoms_Å": {"S": [2.77, 2.8, 2.81, 2.81, 2.82, 2.82, 2.83]}, "guest_off_its_site_Å": 0.42, "largest_move_of_a_host_atom_Å": 0.55, "the_cell's_moment_μB": 0, "highest_filled_orbital": {"eV": 0.45, "percent_on_the_guest": 4}, "lowest_empty_orbital": {"eV": 1.7, "percent_on_the_guest": 1}}}}, "HSE06": {"moments_and_shares": "Hirshfeld's and Voronoi's, in our DFT code", "nearest_atoms_of_the_replaced_atom_Å": {"S": [2.44, 2.67, 2.67, 2.82, 2.83]}, "by_charge": {"+2": {"nearest_atoms_Å": {"S": [2.69, 2.71, 2.78, 2.8, 2.83, 2.87, 2.93, 3.26]}, "guest_off_its_site_Å": 0.89, "largest_move_of_a_host_atom_Å": 0.77, "the_cell's_moment_μB": 0, "highest_filled_orbital": {"eV": -0.19, "percent_on_the_guest": 0}, "lowest_empty_orbital": {"eV": 2.11, "percent_on_the_guest": 1}}, "0": {"nearest_atoms_Å": {"S": [2.75, 2.77, 2.77, 2.79, 2.79, 2.96, 2.98]}, "guest_off_its_site_Å": 0.45, "largest_move_of_a_host_atom_Å": 0.24, "the_cell's_moment_μB": 0, "highest_filled_orbital": {"eV": -0.13, "percent_on_the_guest": 1}, "lowest_empty_orbital": {"eV": 2.21, "percent_on_the_guest": 1}}, "-2": {"nearest_atoms_Å": {"S": [2.74, 2.77, 2.8, 2.8, 2.81, 2.81, 2.82]}, "guest_off_its_site_Å": 0.44, "largest_move_of_a_host_atom_Å": 0.56, "the_cell's_moment_μB": 0, "highest_filled_orbital": {"eV": 0.43, "percent_on_the_guest": 2}, "lowest_empty_orbital": {"eV": 2.14, "percent_on_the_guest": 0}}}}, "DD-RSH-CAM": {"moments_and_shares": "Hirshfeld's and Voronoi's, in our DFT code", "nearest_atoms_of_the_replaced_atom_Å": {"S": [2.44, 2.67, 2.67, 2.82, 2.83]}, "by_charge": {"+2": {"nearest_atoms_Å": {"S": [2.69, 2.71, 2.78, 2.8, 2.83, 2.87, 2.93, 3.25]}, "guest_off_its_site_Å": 0.89, "largest_move_of_a_host_atom_Å": 0.78, "the_cell's_moment_μB": 0, "highest_filled_orbital": {"eV": -0.2, "percent_on_the_guest": 0}, "lowest_empty_orbital": {"eV": 2.08, "percent_on_the_guest": 1}}, "0": {"nearest_atoms_Å": {"S": [2.74, 2.77, 2.77, 2.78, 2.79, 2.96, 2.98]}, "guest_off_its_site_Å": 0.45, "largest_move_of_a_host_atom_Å": 0.23, "the_cell's_moment_μB": 0, "highest_filled_orbital": {"eV": -0.15, "percent_on_the_guest": 1}, "lowest_empty_orbital": {"eV": 2.19, "percent_on_the_guest": 1}}, "-2": {"nearest_atoms_Å": {"S": [2.75, 2.77, 2.8, 2.8, 2.81, 2.81, 2.82]}, "guest_off_its_site_Å": 0.43, "largest_move_of_a_host_atom_Å": 0.56, "the_cell's_moment_μB": 0, "highest_filled_orbital": {"eV": 0.43, "percent_on_the_guest": 2}, "lowest_empty_orbital": {"eV": 2.12, "percent_on_the_guest": 0}}}}}, "structure": {"host": {"relaxed_in": "r²SCAN+rVV10", "relaxed_by": "our DFT code", "cell": {"a": 11.467, "b": 3.841, "c": 11.223}, "sites": [["Sb", "4c", 0.029, 0.25, 0.1735], ["Sb", "4c", 0.3524, 0.25, 0.9652], ["S", "4c", 0.0497, 0.25, 0.6223], ["S", "4c", 0.2047, 0.25, 0.3092], ["S", "4c", 0.3759, 0.25, 0.561]], "starting_structure": "a calculated one from the Materials Project"}, "defect_in_r²SCAN+rVV10": {"supercell_vectors_Å": [[0.0, 0.0, -11.223], [0.0, -11.467, 0.0], [-11.522, 0.0, 0.0]], "the_16_nearest_atoms_from_the_guest_by_charge_Å": {"+2": [["S", -1.65, 0.48, -2.09], ["S", 1.83, 1.59, 1.25], ["S", 1.74, -2.16, 0.29], ["S", -0.5, 2.17, -1.72], ["S", -1.9, -2.09, 0.26], ["S", -2.04, 1.62, 1.23], ["S", 1.83, -0.25, -2.3], ["S", -0.09, -1.17, 3.01], ["Sb", -0.11, -3.29, 1.65], ["Sb", 3.78, 0.42, -0.77], ["Sb", -3.92, 0.64, -0.48], ["Sb", -0.01, 2.51, 3.42], ["Sb", 1.81, 3.86, 0.3], ["Sb", -2.05, 3.87, 0.13], ["Sb", 1.69, 1.8, -3.75], ["Sb", 1.84, -3.83, -2.28]], "0": [["S", 0.01, 2.49, -1.23], ["S", -1.92, 1.38, 1.48], ["S", 1.93, 1.38, 1.48], ["S", -1.92, -0.43, -2.0], ["S", 1.93, -0.43, -2.0], ["S", 1.79, -2.24, 0.71], ["S", -1.81, -2.25, 0.71], ["S", 0.0, -1.39, 3.54], ["Sb", 3.85, 0.27, -0.32], ["Sb", -3.85, 0.26, -0.33], ["Sb", -0.01, -3.42, 2.03], ["Sb", -1.85, 3.59, 0.37], ["Sb", 1.86, 3.59, 0.35], ["Sb", 1.9, 1.58, -3.48], ["Sb", -1.91, 1.58, -3.49], ["Sb", 0.02, 2.38, 3.77]], "-2": [["S", 1.74, -2.05, 0.68], ["S", -1.75, -2.05, 0.74], ["S", -1.94, -0.33, -2.01], ["S", 1.94, -0.33, -2.01], ["S", -1.91, 1.43, 1.51], ["S", 0.0, 2.56, -1.18], ["S", 1.93, 1.44, 1.5], ["Sb", 0.01, -3.3, 1.88], ["Sb", -3.83, 0.35, -0.31], ["Sb", 3.83, 0.36, -0.3], ["S", 0.03, -1.39, 3.68], ["Sb", -1.82, 3.66, 0.41], ["Sb", 1.84, 3.66, 0.39], ["Sb", 1.89, 1.69, -3.48], ["Sb", -1.91, 1.69, -3.49], ["Sb", 0.03, 2.38, 3.8]]}}}, "notes": {"on all the methods": ["Charges from +2 to −2 were calculated, in a supercell of 60 atoms whose images lie 11.2 Å apart. There, at one mean-value k-point, away from Γ, VASP relaxed 87 defect structures with PBEsol, and then, with r²SCAN+rVV10, the best at each charge that the defect held. A relaxation stops, often at its first step in the second functional, once it is predicted to gain under 4 meV more in the first or 8 meV in the second (16 after its first step), and that gain is counted. One that runs out of steps may have up to 50 meV left. The size correction (after Kumagai and Oba) uses a static permittivity of 11 to 126 by axis. Of the structures in PBEsol, 40 began from random distortions on the reported site, at charges of +2, 0, −1 and −2, and 15 of these came to no usable end. Where PBEsol left other forms near the best there, the lowest few were relaxed in r²SCAN+rVV10 too. Last, two in PBEsol began from the best structure of a nearby charge. That stage found no clearly lower state that is counted. Each of two sites of Sb had its own search through the charges. The numbers here are for the site Sb2, on which the defect costs least in r²SCAN+rVV10, to within 0.1 eV, in mid-gap.", "At a charge of −2 at least one starting structure didn't settle, or moved atoms too far out for this cell, and is left out.", "The levels on the other site are only for information, and are from r²SCAN+rVV10's energies in the first supercell, counted from HSE06's valence-band top. On Sb1 it costs 0.02 eV less in mid-gap, and has (+2/0) at 0.46 eV; (0/−2) unsettled at 1.44 eV. So a lower state on another site may have been missed.", "An electron that might trap itself beside it wasn't sought.", "This Y has its usual valence at a charge of 0, so at −2 the last electrons may be trapped on the host's atoms beside it.", "This Y has no valence electron left to give once the defect's charge is 0, so at +2 the further holes are on the host's atoms.", "Only the nearest neighbours are listed, so longer bonds may be left out.", "An element's sites are numbered in the order in which the structure lists them.", "Every value leaves out spin–orbit coupling, which in r²SCAN+rVV10 narrows the host's gap by 0.06 eV (4%).", "The host was relaxed with its symmetry kept. On a coarser k-mesh that both codes took, VASP's gap with the supercell's PAW files differs from our DFT code's in HSE06 by −0.042 eV (−2.3%), and in DD-RSH-CAM by −0.082 eV (−4.5%). The conduction-band bottom is set by our DFT code's gap, so depths below it from VASP's cells would change by as much against VASP's own.", "DD-RSH-CAM's share of exact exchange comes from the electronic permittivity in r²SCAN, and wasn't made self-consistent. Fitted to the screening in the random-phase approximation on r²SCAN's bands, its inverse range is 1.24 Å⁻¹.", "The search can still miss a lower structure. In 91 settled defects of a random sample, twelve further random starting structures at each charge that they held lowered the least energy at some Fermi level by over 0.1 eV in 11, in r²SCAN's first supercell. The median of those falls was 0.4 eV (17% of the gap), and the largest 1.9 eV. Counting unstable charges too, 27 of 424 states fell by over 0.1 eV. This record's values include no such further random structures.", "To scale any error here, 0.1 eV is 5.5% of this crystal's gap in HSE06. The tests and other runs of ours that the methods' notes cite mostly used earlier builds of the programs."], "on r²SCAN+rVV10": ["Aligned by the mean electrostatic potential, HSE06's valence-band top lies 0.23 eV below r²SCAN+rVV10's, and its conduction-band bottom 0.15 eV above r²SCAN+rVV10's, whose gap is 1.45 eV with the supercell's settings. Unless it is said below, a deep level stays put while those edges move, so its depth changes by that edge's shift.", "With r²SCAN+rVV10, VASP also relaxed the states that are stable or nearly so in a larger supercell, of 120 atoms whose images lie 16.0 Å apart, and corrected them likewise. That changed their energies by +0.10 eV at +2, −0.01 eV at 0, +0.03 eV at −1 and +0.18 eV at −2. In that cell they and the perfect crystal were last relaxed with four k-points in place of one, which by itself changed their energies by up to 0.01 eV. The results include those changes, while the structures and the relaxation that follows a capture are the first cell's. Any other charge takes the change of the nearest one that was repeated. Counting from the valence-band top, the first cell alone gave (+2/0) at 0.42 eV; (0/−2) at 1.34 eV.", "The level (+2/0) takes more than one electron at once, and there the charge +1 lies at most 0.37 eV higher (which is what a free hole adds to the charge of 0), so the size of any negative U isn't known. The level (0/−2) takes more than one electron at once (negative U), and there the charge −1 lies 0.26 eV higher.", "At a charge of 0, it has 7 S at 2.77 to 2.97 Å, where Sb had 5 S at 2.47 to 2.84 Å, and lies 0.5 Å off the site. At a charge of +2, it has 8 S at 2.70 to 3.23 Å, where Sb had 5 S at 2.47 to 2.84 Å, and lies 0.9 Å off the site, and 2 S atoms have moved 0.7 to 0.8 Å towards the defect's site, and two S have formed a bond of 2.08 Å. At a charge of −2, it has 7 S at 2.77 to 2.83 Å, where Sb had 5 S at 2.47 to 2.84 Å, and lies 0.4 Å off the site.", "At a charge of −2 the defect can capture a hole from the valence-band top, which frees 1.17 eV. The atoms then move, by 8.2 amu^½ Å in mass-weighted distance, and give 0.46 eV to phonons. Of that relaxation, 0.03 eV is the correction for the cell's size, mostly for the ions' polarisation beyond it. The motion and its forces are only those within the cell. By the forces that set off that motion, the phonons' mean energy is 15 meV. Any error in HSE06's gap passes into these energies. This capture is at the level (−1/−2), 1.17 eV above the valence-band top and 0.65 eV below the conduction-band bottom. That isn't among the levels above, since the state at a charge of −1 misses being stable by 0.26 eV where it comes nearest. In that state, with one unpaired electron and 48% of the atoms' spin on one Sb, it has 7 S at 2.76 to 3.04 Å, where Sb had 5 S at 2.47 to 2.84 Å, and lies 0.4 Å off the site. In our tests of an earlier version of this method in GaN, emission peaks were 0.15 to 0.9 eV too low, or 4 to 26% of its gap. In r²SCAN+rVV10 a larger supercell with four k-points makes the relaxation energy 35% higher. Neither cell's value is known to be right. This capture's own is the first cell's, so it and the distance, Huang–Rhys factor, barrier and emission that go with it can't be trusted. The zero-phonon line doesn't depend on it.", "With the Fermi level less than 0.21 eV above the valence-band top, or less than 0.23 eV below the conduction-band bottom, its energy is below zero, so it would form until it had pushed the Fermi level back.", "Where Y has a partly filled d shell, its levels are less sure, since r²SCAN misplaces such a shell.", "The chemical potentials rest on energies at 0 K in r²SCAN+rVV10, by our DFT code, of the elements, the host and any competing phases, each relaxed within its symmetry and searched for lower magnetic states in small cells. Those phases were picked from lists of known and predicted crystals by earlier calculations and learned potentials' estimates, so one may have been missed. Unmeasured cells that seem to be only the host with a little of the guest weren't counted.", "The formation energy depends only on the difference between the two chemical potentials, and other pairs may give the same."], "on HSE06": ["Our DFT code then relaxed the perfect cell and four of the defect's structures in HSE06, on the same lattice but without dispersion forces. The perfect cell's atoms moved by up to 0.03 Å, which gained 0.14 eV, and the defect's structures were given the same moves beforehand. The valence-band top and the gap of 1.84 eV are HSE06's by our DFT code for the crystal's own cell, whose atoms were relaxed likewise, but on a k-mesh and with its symmetry kept. That widened the gap by 0.01 eV.", "At each structure's end our DFT code searched for a lower electronic state, with the net spin free. The atoms were held in that search, so it can miss a state that is lower only once they have moved. For the states that count it found none more than 0.03 eV lower.", "With r²SCAN+rVV10, VASP also relaxed the states that are stable or nearly so in a larger supercell, of 120 atoms whose images lie 16.0 Å apart, and corrected them likewise. That changed their energies by +0.10 eV at +2, −0.01 eV at 0, +0.03 eV at −1 and +0.18 eV at −2. In that cell they and the perfect crystal were last relaxed with four k-points in place of one, which by itself changed their energies by up to 0.01 eV. HSE06 wasn't run in that cell, and its energies at those charges are given the same changes. Any other charge takes the change of the nearest one that was repeated.", "As the Fermi level rises through the gap, the defect's charge goes from +2 to 0, then −2. (+2/0) lies 0.44 eV above the valence-band top and 1.40 eV below the conduction-band bottom. It takes more than one electron at once, and there the charge +1 lies at most 0.44 eV higher (which is what a free hole adds to the charge of 0), so the size of any negative U isn't known. (0/−2) lies 1.47 eV above the valence-band top and 0.37 eV below the conduction-band bottom. It takes more than one electron at once (negative U), and there the charge −1 lies 0.25 eV higher.", "Counting from the valence-band top, the study from r²SCAN+rVV10's energies, in HSE06's gap of 1.83 eV on r²SCAN's structure, has (+2/0) at 0.37 eV; (0/−2) at 1.44 eV.", "At a charge of 0, it has 7 S at 2.75 to 2.98 Å, where Sb had 5 S at 2.43 to 2.83 Å, and lies 0.4 Å off the site. At a charge of +2, it has 8 S at 2.69 to 3.26 Å, where Sb had 5 S at 2.43 to 2.83 Å, and lies 0.9 Å off the site, and 2 S atoms have moved 0.8 Å towards the defect's site, and two S have formed a bond of 2.07 Å. At a charge of −2, it has 7 S at 2.74 to 2.82 Å, where Sb had 5 S at 2.43 to 2.83 Å, and lies 0.4 Å off the site.", "The defect's own relaxation in HSE06 gained 0.04 eV at +2, 0.03 eV at 0, 0.05 eV at −1 and 0.03 eV at −2.", "The following capture's numbers are only for information, and aren't settled, since one of its two states isn't counted as stable. At a charge of −2 the defect can capture a hole from the valence-band top, which frees 1.22 eV. The atoms then move, by 9.0 amu^½ Å in mass-weighted distance, and give 0.61 eV to phonons, so the emission peaks at 0.62 eV. Of that relaxation, 0.03 eV is the correction for the cell's size, mostly for the ions' polarisation beyond it. The motion and its forces are only those within the cell. By the forces that set off that motion, the phonons' mean energy is 14 meV, and so the Huang–Rhys factor is 42. That makes the band 0.22 eV wide at half its height in the cold, and 0.42 eV at 300 K. The two states' parabolas cross 0.16 eV up, which is the classical barrier to capture without light. Any error in HSE06's gap passes into these energies. This capture is at the level (−1/−2), 1.22 eV above the valence-band top and 0.62 eV below the conduction-band bottom. That isn't among the levels above, since the state at a charge of −1 misses being stable by 0.25 eV where it comes nearest. In that state, with one unpaired electron and 52% of the atoms' spin on one Sb, it has 7 S at 2.69 to 3.09 Å, where Sb had 5 S at 2.43 to 2.83 Å, and lies 0.4 Å off the site."], "on DD-RSH-CAM": ["Our DFT code then relaxed the perfect cell and four of the defect's structures in DD-RSH-CAM, on the same lattice but without dispersion forces. The perfect cell's atoms moved by up to 0.03 Å, which gained 0.10 eV, and the defect's structures were given the same moves beforehand. The valence-band top and the gap of 1.81 eV are DD-RSH-CAM's by our DFT code for the crystal's own cell, whose atoms were relaxed likewise, but on a k-mesh and with its symmetry kept. That widened the gap by 0.01 eV. DD-RSH-CAM's share of exact exchange falls from 100% at short range to 9% at long range, which is the inverse of the crystal's electronic permittivity, and is half way between at 0.4 Å.", "At each structure's end our DFT code searched for a lower electronic state, with the net spin free. The atoms were held in that search, so it can miss a state that is lower only once they have moved. For the states that count it found none more than 0.03 eV lower.", "With r²SCAN+rVV10, VASP also relaxed the states that are stable or nearly so in a larger supercell, of 120 atoms whose images lie 16.0 Å apart, and corrected them likewise. That changed their energies by +0.10 eV at +2, −0.01 eV at 0, +0.03 eV at −1 and +0.18 eV at −2. In that cell they and the perfect crystal were last relaxed with four k-points in place of one, which by itself changed their energies by up to 0.01 eV. DD-RSH-CAM wasn't run in that cell, and its energies at those charges are given the same changes. Any other charge takes the change of the nearest one that was repeated.", "As the Fermi level rises through the gap, the defect's charge goes from +2 to 0, then −2. (+2/0) lies 0.44 eV above the valence-band top and 1.37 eV below the conduction-band bottom. It takes more than one electron at once, and there the charge +1 lies at most 0.44 eV higher (which is what a free hole adds to the charge of 0), so the size of any negative U isn't known. (0/−2) lies 1.45 eV above the valence-band top and 0.36 eV below the conduction-band bottom. It takes more than one electron at once (negative U), and there the charge −1 lies 0.26 eV higher.", "Counting from the valence-band top, the study from r²SCAN+rVV10's energies, in HSE06's gap of 1.8 eV, has (+2/0) at 0.37 eV; (0/−2) at 1.44 eV. That puts (+2/0) 1.46 eV and (0/−2) 0.39 eV below HSE06's conduction-band bottom.", "At a charge of 0, it has 7 S at 2.74 to 2.98 Å, where Sb had 5 S at 2.44 to 2.83 Å, and lies 0.4 Å off the site. At a charge of +2, it has 8 S at 2.69 to 3.25 Å, where Sb had 5 S at 2.44 to 2.83 Å, and lies 0.9 Å off the site, and 2 S atoms have moved 0.8 Å towards the defect's site, and two S have formed a bond of 2.07 Å. At a charge of −2, it has 7 S at 2.75 to 2.82 Å, where Sb had 5 S at 2.44 to 2.83 Å, and lies 0.4 Å off the site.", "The defect's own relaxation in DD-RSH-CAM gained 0.03 eV at +2, 0.01 eV at 0, 0.04 eV at −1 and 0.03 eV at −2.", "The following capture's numbers are only for information, and aren't settled, since one of its two states isn't counted as stable. At a charge of −2 the defect can capture a hole from the valence-band top, which frees 1.19 eV. The atoms then move, by 8.9 amu^½ Å in mass-weighted distance, and give 0.55 eV to phonons, so the emission peaks at 0.64 eV. Of that relaxation, 0.03 eV is the correction for the cell's size, mostly for the ions' polarisation beyond it. The motion and its forces are only those within the cell. By the forces that set off that motion, the phonons' mean energy is 14 meV, and so the Huang–Rhys factor is 39. That makes the band 0.21 eV wide at half its height in the cold, and 0.40 eV at 300 K. The two states' parabolas cross 0.19 eV up, which is the classical barrier to capture without light. Any error in DD-RSH-CAM's gap passes into these energies. This capture is at the level (−1/−2), 1.19 eV above the valence-band top and 0.62 eV below the conduction-band bottom. That isn't among the levels above, since the state at a charge of −1 misses being stable by 0.26 eV where it comes nearest. In that state, with one unpaired electron and 49% of the atoms' spin on one Sb, it has 7 S at 2.71 to 3.08 Å, where Sb had 5 S at 2.44 to 2.83 Å, and lies 0.4 Å off the site."]}, "run_times": ["HSE06 single point, with a search for lower states, in our DFT code, 2 runs (60 atoms): 141 to 179 s each on 8 vCPUs (AMD EPYC).", "HSE06 relaxation, with a search for lower states, in our DFT code, 5 runs (60 atoms): 193 to 469 s each on 8 vCPUs (AMD EPYC, Intel Xeon).", "HSE06 band edges of the host in our DFT code, 2 runs (20 atoms): 21 to 49 s each on 16 vCPUs (AMD EPYC, Intel Xeon).", "HSE06 relaxation of the host's own cell in our DFT code (20 atoms): 162 s on 8 vCPUs (Intel Xeon).", "DD-RSH-CAM single point, with a search for lower states, in our DFT code, 2 runs (60 atoms): 283 to 539 s each on 8 vCPUs (AMD EPYC, Intel Xeon).", "DD-RSH-CAM relaxation, with a search for lower states, in our DFT code, 5 runs (60 atoms): 228 to 1,624 s each on 8 vCPUs (AMD EPYC, Intel Xeon).", "DD-RSH-CAM band edges of the host in our DFT code, 2 runs (20 atoms): 25 to 55 s each on 16 vCPUs (AMD EPYC, Intel Xeon).", "DD-RSH-CAM relaxation of the host's own cell in our DFT code (20 atoms): 129 s on 8 vCPUs (AMD EPYC).", "HSE06 single point of a reference in our DFT code, 2 runs (2 atoms): 18 to 20 s each on 8 vCPUs (AMD EPYC).", "r²SCAN+rVV10 single point, with a search for lower states, in our DFT code, 4 runs (60 atoms): 54 to 73 s each on 8 vCPUs (AMD EPYC, Intel Xeon).", "r²SCAN+rVV10 single point of a reference in our DFT code, 2 runs (2 atoms): 6 to 9 s each on 8 vCPUs (Intel Xeon)."]}